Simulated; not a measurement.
{"formula": "NiNb4C2S4", "space_group": "P2/m", "property": "electric field gradients and quadrupole couplings", "method": {"name": "r²SCAN", "program": "our DFT code", "known_error": "In our tests on 74 crystals, none a known magnet or with a U, 83 quadrupole couplings lay typically 10% from the measured ones, but small ones can be far off, and in four salts with nearly degenerate d orbitals Fe's Mössbauer splittings were mostly 1.6 to 3 times too large."}, "notes": ["The gradients are for atoms at rest. Vzz is the tensor's principal value of largest size. A coupling is the size of eQVzz/h, for the isotope's tabulated quadrupole moment Q (Stone, IAEA, INDC(NDS)-0833, 2021). A site's number counts its element's sites in the structure's order.", "The gradient at Ni is less sure than the known error says. In our repeats of gradients over 0.3 × 10²¹ V/m² that passed our other checks, our DFT code's and VASP's sizes differed by over a quarter at 17 of 48 sites of Ni and 12 of 44 of Ir, against 4% of all others.", "The gradients are those of the magnetic state, whose order, uneven filling of the orbitals or slight distortion can give a site a gradient or an asymmetry that the structure's symmetry forbids. Where it makes a site's atoms differ, the largest is given. An NQR line leaves out the hyperfine field of that order, which would split it.", "The remaining notes are on the crystal's structure and ground state.", "r²SCAN can give a metal moments that are too large, or that the real one lacks, and can choose the wrong order."], "caution": "Some of these results are doubtful; see the notes after them.", "structure": {"cell": {"a": 5.755, "b": 3.333, "c": 8.654, "beta": 102.84}, "sites": [["Ni", "1a", 0, 0, 0], ["Nb", "2m", 0.1121, 0, 0.3659], ["Nb", "2n", 0.3704, 0.5, 0.6352], ["C", "1f", 0, 0.5, 0.5], ["C", "1g", 0.5, 0, 0.5], ["S", "2m", 0.2791, 0, 0.832], ["S", "2n", 0.2236, 0.5, 0.1677]], "relaxed_in": "r²SCAN", "starting_structure": "a calculated one from the Materials Project"}, "values": {"sites": {"Ni": {"Vzz_1e21_V_per_m2": -3.63, "asymmetry": 0.23, "isotope": "61Ni", "quadrupole_coupling_size_MHz": 14.2, "highest_NQR_line_MHz": 7.18}, "Nb1": {"Vzz_1e21_V_per_m2": -1.28, "asymmetry": 0.27, "Vzz_axis": "towards a neighbouring C", "isotope": "93Nb", "quadrupole_coupling_size_MHz": 9.94, "highest_NQR_line_MHz": 1.65}, "Nb2": {"Vzz_1e21_V_per_m2": -1.01, "asymmetry": 0.82, "Vzz_axis": "at 89° to its shortest bond (to C)", "isotope": "93Nb", "quadrupole_coupling_size_MHz": 7.81, "highest_NQR_line_MHz": 1.23}, "C1": {"Vzz_1e21_V_per_m2": 0.19, "asymmetry": 0.49}, "C2": {"Vzz_1e21_V_per_m2": 0.58, "asymmetry": 0.06}, "S1": {"Vzz_1e21_V_per_m2": 4.05, "asymmetry": 0.19, "isotope": "33S", "quadrupole_coupling_size_MHz": 6.8, "highest_NQR_line_MHz": 3.42}, "S2": {"Vzz_1e21_V_per_m2": -4.3, "asymmetry": 0.05, "isotope": "33S", "quadrupole_coupling_size_MHz": 7.22, "highest_NQR_line_MHz": 3.61}}}, "ground_state": {"method": "r²SCAN", "program": "our DFT code", "energy_above_hull_meV_per_atom": 25, "magnetic_order": "antiferromagnetic"}, "notes_on_the_results": {"notes": ["By Löwdin's projections, Nb1's d orbitals hold 4.03 electrons, and dxy + dx²−y² − (dxz + dyz)/2 − dz² is 0.00, with z along the axis of Vzz; Nb2's d orbitals hold 4.01 electrons, and dxy + dx²−y² − (dxz + dyz)/2 − dz² is +0.03, with z along the axis of Vzz. These counts move charge from anions to cations, so they compare only between sites with like neighbours, and to about 0.03 electron. A positive imbalance makes Vzz more positive, but uneven p orbitals, which aren't counted, often outweigh it.", "At Ni, C1, C2, S1 and S2, a coarser mesh of k-points may change the gradient by up to a quarter, or by 0.04 × 10²¹ V/m² where it is small.", "Where the asymmetry is near 1, Vzz's sign and axis say little."]}, "run_times": {"this_property": ["Our DFT code, r²SCAN single point with electric field gradients, 2 runs (22 atoms, spin-polarised): 2.3 min (280 k-points) and 2.5 min (594 k-points) on 16 vCPUs (AMD EPYC).", "Our DFT code, r²SCAN single point (22 atoms, 300 k-points, spin-polarised): 1.8 min on 16 vCPUs (AMD EPYC).", "Together these used 1.7 vCPU-hours."]}}